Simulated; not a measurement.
{"title": "On fluorinated monoclinic ZrO₂(-111), with 18.0 F per nm², one Zr atom takes 2 OH in exchange for the surface's halide", "sort": "ligand exchange", "process": "A model of a step in thermal atomic layer etching. Materials and reagents are varied systematically, so this pair needn't be a known or workable etch.", "surface": "fluorinated monoclinic ZrO₂(-111), with 18.0 F per nm². The reacting atom is one of the top Zr atoms, chosen for its bonds to F. As prepared it has 5 F and 3 O as neighbours, of which 1 F is terminal. But the starting surface here is a rebuilt form that a search found, 0.85 eV below the prepared one in r²SCAN+rVV10, in which the Zr atom has already come out onto the surface, 6.4 Å from its site, and has 6 F as neighbours. An O and an F have also traded sites 8 Å from that atom, which gives 0.2 eV of that gain.", "notation": "Each energy is that of its equation's right side less the left, so it's negative where energy is released. What isn't in square brackets is a gas.", "series": [{"series": "On fluorides and fluorinated surfaces, a metal atom takes 2 OH in exchange for the surface's halide", "what_changes": "the surface", "here": "fluorinated monoclinic ZrO₂(-111), with 18.0 F per nm²"}, {"series": "On fluorinated monoclinic ZrO₂(-111), with 18.0 F per nm², one Zr atom takes 2 of an anionic ligand in exchange for the surface's halide", "what_changes": "the ligand", "here": "OH"}, {"series": "On fluorinated monoclinic ZrO₂(-111), with 18.0 F per nm², one Zr atom takes one OH after another", "what_changes": "their number", "here": 2}], "method": {"slab": "The slab was cut from the bulk crystal, with 3 trilayers, of which the lowest is held. Some of the top layer's O were each exchanged for two F, at places that were sought with the learned potential PET-MAD and ranked in r²SCAN+rVV10. That layer is an oxyfluoride, with about a quarter of the F below the surface. Its back has the same ending, which is held too. For this record DFT relaxed all but the 48 held atoms of the slab's 132 (Zr₃₆O₄₈F₄₈), in a periodic cell of 11.97 by 12.18 Å at 114° (1.33 nm²) that is 30 Å high.", "dft": "Plane-wave PAW DFT in our DFT code, with a cutoff of 570 eV (around which the plane waves fade out), the Γ point alone, Gaussian smearing of 0.02 eV and a dipole correction. Each gas is one molecule in a box, at the same cutoff. Structures were converged on r²SCAN+rVV10's own forces, to 0.03 eV/Å unless a doubt says otherwise, by our optimiser, in which a learned potential only chooses the next point. Each energy is then a single point with a search for lower electronic states, magnetic ones included. The values in HSE06-D3(BJ), rev-vdW-DF2, RPBE and ωB97M-V are such single points on r²SCAN+rVV10's structures, and not those methods' own minima or saddles. RPBE has no dispersion term, so can put a state that dispersion binds, as it does a large adsorbed molecule, far too high.", "search": "Each changed surface was searched with the potential PET-MAD-S 1.6, learned from r²SCAN without spin, with D3(BJ) added, in 432 to 768 relaxations from random starts, short hot dynamics, ligands placed anew and hops of anions. Only forms in which every ligand is whole and bonded to the reacting atom, and no other metal atom has moved by over 1.6 Å, were counted. Those counts include a deeper search, from new starts and with more moves of anions, for the starting surface, the surface with 1 OH on its Zr atom and 1 F fewer, the surface with 2 OH on its Zr atom and 2 F fewer and the surface without its Zr atom and 4 F. The prepared surface stays the start unless DFT puts another form over 0.1 eV lower. A further search began from a form of the state before that DFT had relaxed. The vacancy was also searched without the limit on moves, which found nothing over 0.1 eV below the given form. More starts were then made from these states' forms and their relatives' (with other ligands, or more or fewer, on this slab or a like one), and most were first relaxed and ranked with a second learned potential. Such a start led DFT to the given form of [the starting surface], [the surface with 1 OH on its Zr atom and 1 F fewer], [the surface with 2 OH on its Zr atom and 2 F fewer] and [the surface without its Zr atom and 4 F]. This record's counts and times leave out that ranking, and the starts that weren't kept. Molecules' shapes and spins were searched with the learned potential OrbMol-v2. DFT relaxed the lowest one or few of each, and its own lowest is given. A lower form may exist."}, "known_errors": ["This sort missed our check against the temperatures at which chlorosilanes and TiCl₄ begin to etch fluoride powders, which tests only an order. Over 17 cases, the energy of an atom's whole removal from one flat face in r²SCAN+rVV10 put 28 of 38 like pairs (74%) in the measured order, where the mark was 75% and chance gives 50%. Those cases rest on seven slabs, and no other ligand or sort of surface was tested.", "A search with twice the effort and another seed led DFT to a form of one of the changed surfaces over 0.1 eV lower in 11 of 46 repeated cases (by up to 1.33 eV). Those repeats were made without any deeper search. On halides, slabs with 1.5 to 2.1 times the atoms changed 12 cases' energies by 0.076 eV on average (2.1% of their mean size), and by at most 0.22. VASP, on the same structures and where it found the same total moments, changed 26 cases' energies by 0.035 eV on average (1.3% of their mean size), and by at most 0.18. A finer k-mesh changed 24 cases' energies by 0.007 eV on average (0.2% of their mean size), and by at most 0.08.", "With two or more ligands on the atom, one search alone can miss a far lower form. ", "Molecules and crystals passed our check of the changes between like cases, against measured or tabulated enthalpies, which include the vibrations that these energies lack. r²SCAN+rVV10's mean errors, with their shares of the enthalpies' mean size, were 0.17 eV (5%) for 19 sublimations of halides, 0.10 eV (9%) for 13 gaseous dimers and adducts, 0.31 eV (33%) for 9 gas reactions that each exchange two to four F for Cl (half of it from InF₃ alone) and 0.33 eV (35%) for 4 reactions that form gaseous acetylacetonates. In the first two groups its values mostly lie above the enthalpies. On r²SCAN+rVV10's structures the four shares were 4, 8, 50 and 52% in HSE06-D3(BJ); 11, 10, 39 and 46% in rev-vdW-DF2; 43, 42, 41 and 53% in RPBE; 4, 5, 35 and 24% in ωB97M-V.", "Energies are electronic ones, extrapolated to no smearing, with no zero-point, thermal or entropy terms and no spin–orbit coupling. They hold for this slab and coverage, and the slab's size wasn't varied for this case.", "These are differences between minima. No barrier was calculated, nor any decomposition of the ligands, and each gas is the one written molecule, though some would condense or form larger ones."], "doubts": ["Some of these results are doubtful; see the notes after them."], "values": [{"quantity": "energy to take up the last ligand from its acid", "definition": "[the surface with 1 OH on its Zr atom and 1 F fewer] + H₂O → [the surface with 2 OH on its Zr atom and 2 F fewer] + HF", "eV": {"r²SCAN+rVV10": 0.11, "HSE06-D3(BJ)": 0.02, "rev-vdW-DF2": 0.09, "RPBE": 0.19, "ωB97M-V": 0.06}, "agreement": "The 4 methods with dispersion agree on the sign, and span 0.09 eV, or 82% of r²SCAN+rVV10's value. RPBE, without dispersion, has the same sign as r²SCAN+rVV10."}, {"quantity": "energy for the atom to leave with its ligands", "definition": "[the surface with 2 OH on its Zr atom and 2 F fewer] → [the surface without its Zr atom and 4 F] + ZrF₂(OH)₂", "eV": {"r²SCAN+rVV10": 3.56, "HSE06-D3(BJ)": 3.16, "rev-vdW-DF2": 2.49, "RPBE": -0.63, "ωB97M-V": 3.57}, "agreement": "The 4 methods with dispersion agree on the sign, and span 1.08 eV, or 30% of r²SCAN+rVV10's value. RPBE, without dispersion, has the opposite sign to r²SCAN+rVV10."}, {"quantity": "energy for the atom to leave as its plain halide", "definition": "[the starting surface] → [the surface without its Zr atom and 4 F] + ZrF₄", "eV": {"r²SCAN+rVV10": 2.66, "HSE06-D3(BJ)": 2.46, "rev-vdW-DF2": 2.09, "RPBE": 0.89, "ωB97M-V": 2.71}, "agreement": "The 4 methods with dispersion agree on the sign, and span 0.62 eV, or 23% of r²SCAN+rVV10's value. RPBE, without dispersion, has the same sign as r²SCAN+rVV10."}, {"quantity": "energy of the whole removal from this site", "definition": "[the starting surface] + 2 H₂O → [the surface without its Zr atom and 4 F] + ZrF₂(OH)₂ + 2 HF", "eV": {"r²SCAN+rVV10": 3.75, "HSE06-D3(BJ)": 3.47, "rev-vdW-DF2": 3.15, "RPBE": 2.05, "ωB97M-V": 3.71}, "agreement": "The 4 methods with dispersion agree on the sign, and span 0.60 eV, or 16% of r²SCAN+rVV10's value. RPBE, without dispersion, has the same sign as r²SCAN+rVV10."}], "notes": ["With 1 OH, 1 of the surface's own O has changed site. That state's energy includes this, on which the methods can differ much.", "With 1 OH, the Zr atom has sunk back towards the slab, which undoes part of the rebuilding.", "With 2 OH, 1 of the surface's own O has changed site. That state's energy includes this, on which the methods can differ much.", "With 2 OH, the Zr atom has sunk back towards the slab, which undoes part of the rebuilding."], "states": {"about": "All of these are r²SCAN+rVV10's, unless a key names another method. An atom's number is its place in the cell, and a bonded neighbour is any atom within about 1.3 times the sum of the covalent radii. A slab's gap and edges are those of the whole thin slab at its k-points, surface states and underside included, so they aren't the material's own. Where a molecule has no bound empty level, its LUMO is a state of its box. The dipole is the whole cell's, and is positive where its positive end is on top. Numbers differ from state to state. Positions are those of the reacting atom, its ligands and their bonded neighbours, or of the atoms around a vacancy, with the vacuum along +z.", "each": [{"state": "the starting surface", "formula": "Zr₃₆O₄₈F₄₈", "other_starts_relaxed_by_dft_lie_higher_by_eV": [0.19, 0.33, 0.33, 0.37, 0.37, 0.43, 0.43, 0.85], "bonded_neighbours_Å": {"Zr112": "F128 1.89, F131 1.89, F95 1.90, F124 2.22, F130 2.22, F127 2.24"}, "bonds_that_tie_it_to_the_surface_Å": {"Zr112": [2.22, 2.22, 2.24]}, "bader_charges_e": {"Zr112": 2.82}, "gap_eV": {"r²SCAN+rVV10": 4.6, "HSE06-D3(BJ)": 5.74}, "band_edges_from_the_vacuum_eV": {"r²SCAN+rVV10": {"highest_filled": -9.79, "lowest_empty": -5.18}, "HSE06-D3(BJ)": {"highest_filled": -10.65, "lowest_empty": -4.91}}, "dipole_e_Å": -0.2, "positions_Å": "F95 0.27 -3.77 18.82; Zr112 -0.48 -2.16 18.16; F124 -1.20 -0.70 16.65; F127 0.88 -2.41 16.40; F128 -1.99 -1.82 19.26; F130 -1.85 -3.40 16.92; F131 0.73 -0.84 18.77"}, {"state": "the surface with 1 OH on its Zr atom and 1 F fewer", "formula": "Zr₃₆HO₄₉F₄₇", "other_starts_relaxed_by_dft_lie_higher_by_eV": [0.3, 0.3, 0.4, 0.48, 0.53, 0.79, 0.82, 0.82, 0.85], "bonded_neighbours_Å": {"Zr112": "F130 1.88, F118 2.16, F102 2.18, F117 2.30, F94 2.44, O109 2.01, O88 2.23, O132 2.24"}, "bonds_that_tie_it_to_the_surface_Å": {"Zr112": [2.01, 2.16, 2.18, 2.23, 2.3, 2.44]}, "ligands'_bonds_to_metal_atoms_Å": ["OH: O132–Zr98 2.47, O132–Zr107 2.18, O132–Zr112 2.24"], "rise_from_its_starting_place_Å": -2.82, "bader_charges_e": {"Zr112": 2.79, "O132": -1.26, "sum over the ligands": -0.63}, "gap_eV": {"r²SCAN+rVV10": 4.54, "HSE06-D3(BJ)": 5.68}, "dipole_e_Å": -0.05}, {"state": "the surface with 2 OH on its Zr atom and 2 F fewer", "formula": "Zr₃₆H₂O₅₀F₄₆", "other_starts_relaxed_by_dft_lie_higher_by_eV": [0.27, 0.35, 0.35, 0.36, 0.43, 0.77, 0.77, 0.86, 0.86], "bonded_neighbours_Å": {"Zr111": "F129 1.91, F101 2.19, F119 2.19, F116 2.41, O108 2.04, O131 2.17, O88 2.23, O133 2.33"}, "bonds_that_tie_it_to_the_surface_Å": {"Zr111": [2.04, 2.19, 2.19, 2.23, 2.41]}, "ligands'_bonds_to_metal_atoms_Å": ["OH: O131–Zr98 2.09, O131–Zr111 2.17", "OH: O133–Zr97 2.27, O133–Zr104 2.13, O133–Zr111 2.33"], "rise_from_its_starting_place_Å": -2.83, "bader_charges_e": {"Zr111": 2.78, "O131": -1.27, "O133": -1.3, "sum over the ligands": -1.28}, "gap_eV": {"r²SCAN+rVV10": 4.55, "HSE06-D3(BJ)": 5.7}, "band_edges_from_the_vacuum_eV": {"r²SCAN+rVV10": {"highest_filled": -9.42, "lowest_empty": -4.86}, "HSE06-D3(BJ)": {"highest_filled": -10.31, "lowest_empty": -4.61}}, "dipole_e_Å": 0.02, "positions_Å": "O88 -2.96 3.83 13.68; Zr97 -4.22 5.46 14.18; Zr98 1.52 1.71 14.25; F101 -0.15 4.99 14.38; Zr104 -1.21 7.14 14.58; O108 -2.24 1.70 14.95; Zr111 -1.49 3.55 15.33; F116 -0.30 2.71 13.42; F119 -3.55 3.50 16.07; F129 -1.24 3.99 17.17; O131 0.34 2.49 15.79; H132 0.65 2.67 16.69; O133 -2.42 5.67 15.55; H134 -2.60 5.74 16.50"}, {"state": "H₂O", "formula": "H₂O", "bonded_neighbours_Å": {"H1": "O2 0.96"}, "bader_charges_e": {"H1": 0.57, "O2": -1.14}}, {"state": "HF", "formula": "HF", "bonded_neighbours_Å": {"H1": "F2 0.92"}, "bader_charges_e": {"H1": 0.72, "F2": -0.72}}, {"state": "the surface without its Zr atom and 4 F", "formula": "Zr₃₅O₄₈F₄₄", "other_starts_relaxed_by_dft_lie_higher_by_eV": [0.06, 0.09, 0.1, 0.12, 0.15, 1.17, 1.21, 1.3, 1.33, 1.37], "bonded_neighbours_Å": {"F123": "Zr105 1.89", "F126": "Zr111 1.89", "F121": "Zr102 1.89", "Zr105": "F123 1.89, F99 2.23, O92 2.12, O109 2.15, O89 2.19, O86 2.23, O79 2.25", "F124": "Zr106 1.90", "Zr112": "F127 1.88, F117 2.12, F100 2.24, F114 2.41, O85 2.06, O109 2.15, O89 2.16", "Zr106": "F124 1.90, F119 2.19, O88 2.11, O108 2.13, O85 2.16, O91 2.25, O80 2.30"}, "gap_eV": {"r²SCAN+rVV10": 4.55, "HSE06-D3(BJ)": 5.69}, "dipole_e_Å": 0.01, "positions_Å": "Zr105 8.45 9.46 14.56; Zr106 14.61 13.20 14.60; Zr112 11.37 10.92 15.24; F121 5.50 10.90 16.69; F123 8.24 9.57 16.44; F124 14.81 12.93 16.47; F126 4.81 7.33 17.01"}, {"state": "ZrF₂(OH)₂", "formula": "ZrH₂O₂F₂", "bonded_neighbours_Å": {"Zr1": "F3 1.91, F2 1.91, O6 1.92, O4 1.92"}, "bader_charges_e": {"Zr1": 2.72, "F2": -0.71, "F3": -0.71, "O4": -1.27, "O6": -1.27}, "homo_lumo_gap_eV": {"r²SCAN+rVV10": 7.4, "HSE06-D3(BJ)": 8.36}, "positions_Å": "Zr1 7.93 7.74 8.47; F2 6.47 6.51 8.67; F3 9.55 6.75 8.22; O4 8.07 8.80 10.06; H5 8.12 9.49 10.71; O6 7.62 8.83 6.92; H7 7.47 9.53 6.29"}, {"state": "ZrF₄", "formula": "ZrF₄", "bonded_neighbours_Å": {"Zr1": "F5 1.90, F3 1.90, F2 1.90, F4 1.90"}, "bader_charges_e": {"Zr1": 2.75, "F5": -0.69}}]}, "notes_on_the_results": {"doubts": ["In the surface with 1 OH on its Zr atom and 1 F fewer, 3 atoms that lay over 6 Å from the site have moved by over 0.9 Å, so its energy includes a wider rearrangement, and may depend on the cell.", "In the surface with 2 OH on its Zr atom and 2 F fewer, 3 atoms that lay over 6 Å from the site have moved by over 0.9 Å, so its energy includes a wider rearrangement, and may depend on the cell."]}, "run_times": ["r²SCAN+rVV10 relaxation in our DFT code, with the learned potential PET-MAD choosing the steps, 50 runs (127 to 134 atoms): 41 to 286 s each on 16 vCPUs (AMD EPYC, AMD EPYC 9755, Intel Xeon).", "r²SCAN+rVV10 single point in our DFT code, with a search for lower electronic states, 50 runs (127 to 134 atoms): 79 to 359 s each on 16 vCPUs (AMD EPYC, AMD EPYC 9755, Intel Xeon, Intel Xeon 6975P-C).", "search for low forms with the learned potential PET-MAD and D3(BJ), 12 runs (127 to 134 atoms): 1,195 to 5,855 s each on 16 vCPUs (AMD EPYC, Intel Xeon).", "search for low forms with the learned potential PET-MAD and D3(BJ), 2 runs (132 atoms): 2,909 to 4,368 s each on 32 vCPUs (AMD EPYC, Intel Xeon).", "rev-vdW-DF2 single point in our DFT code, with a search for lower electronic states, 5 runs (127 to 134 atoms): 92 to 159 s each on 16 vCPUs (AMD EPYC 9755).", "RPBE single point in our DFT code, with a search for lower electronic states, 5 runs (127 to 134 atoms): 79 to 107 s each on 16 vCPUs (AMD EPYC 9755).", "HSE06-D3(BJ) single point in our DFT code, with a search for lower electronic states, 5 runs (127 to 134 atoms): 18 to 21 s each on one H100.", "ωB97M-V single point in our DFT code, with a search for lower electronic states, 5 runs (127 to 134 atoms): 46 to 55 s each on one H100.", "search for a molecule's low forms with the learned potential OrbMol-v2, 4 runs (2 to 7 atoms): 8 to 23 s each on 8 vCPUs (AMD EPYC, Intel Xeon).", "r²SCAN+rVV10 relaxation of a molecule in our DFT code, with the learned potential OrbMol-v2 choosing the steps, 4 runs (2 to 7 atoms): 12 to 54 s each on 16 vCPUs (AMD EPYC, Intel Xeon).", "r²SCAN+rVV10 single point of a molecule in our DFT code, with a search for lower electronic states, 4 runs (2 to 7 atoms): 32 to 66 s each on 8 vCPUs (AMD EPYC).", "rev-vdW-DF2 single point of a molecule in our DFT code, with a search for lower electronic states, 4 runs (2 to 7 atoms): 18 to 66 s each on 8 vCPUs (AMD EPYC, Intel Xeon).", "RPBE single point of a molecule in our DFT code, with a search for lower electronic states, 4 runs (2 to 7 atoms): 9 to 25 s each on 8 vCPUs (AMD EPYC, AMD EPYC 9755).", "HSE06-D3(BJ) single point of a molecule in our DFT code, with a search for lower electronic states, 2 runs (2 to 3 atoms): 19 to 20 s each on 8 vCPUs (AMD EPYC).", "ωB97M-V single point of a molecule in our DFT code, with a search for lower electronic states, 2 runs (2 to 3 atoms): 66 s each on 8 vCPUs (AMD EPYC).", "HSE06-D3(BJ) single point of a molecule in our DFT code, with a search for lower electronic states (7 atoms): 37 s on 16 vCPUs (AMD EPYC 9755).", "ωB97M-V single point of a molecule in our DFT code, with a search for lower electronic states (7 atoms): 224 s on 16 vCPUs (AMD EPYC 9755).", "HSE06-D3(BJ) single point of a molecule in our DFT code, with a search for lower electronic states (5 atoms): 12 s on one H200.", "ωB97M-V single point of a molecule in our DFT code, with a search for lower electronic states (5 atoms): 14 s on one H200."]}